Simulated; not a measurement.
{"fragment": "Rh", "formula": "Rh", "face": "Rh(111)", "about": "Part of a network of reactions for the thermal atomic layer deposition of Rh on itself. The slab was cut from the crystal at rev-vdW-DF2's lattice (a = 3.811 Å), and is 6.6 Å thick, with its lowest 50% of atoms held. In rev-vdW-DF2's tests of this slab with Cl, CO and an adatom, a finer k-mesh than the energies' moved an energy of adsorption by up to 0.01 eV (0.6%), a wider cell (where the site was the same) by 0.04 eV (2.1%), and more held layers by 0.06 eV (3.0%), where the percentages are of those energies' mean size. The clean slab has no moment in rev-vdW-DF2, but r²SCAN+rVV10 has a magnetic state that is 3 meV an atom lower, which isn't used.", "method": "Plane-wave PAW DFT. rev-vdW-DF2 made the structures and vibrations, from starts that learned potentials proposed, and r²SCAN+rVV10, optB88-vdW and RPBE are single points on those structures. optB88-vdW is close kin to rev-vdW-DF2, so their agreement shows little, and RPBE has no dispersion, so it binds large fragments too weakly. A star marks what is adsorbed. Each fragment is alone in its cell on a clean face, where a film that grows is crowded and rough. Energies are electronic, with no zero-point energy unless they say so. The slab is Rh64, with its lowest 32 atoms held, in a cell of 1.01 nm² by 22.5 Å, with a dipole correction. Its k-mesh is 2×2 shifted for structures and 3×3 shifted for energies, which are extrapolated from a Gaussian smearing of 0.2 eV. Each energy had a search for lower electronic states. rev-vdW-DF2's also tested for a magnet, and the other methods have spin only where it found one. Free molecules and solids were relaxed in rev-vdW-DF2 too, in cells and meshes of their own, and each method has one cutoff for them and the slab. Atoms count as bonded within 1.22 times the sum of their covalent radii plus 0.1 Å, and hollows of different stacking aren't told apart. Wavenumbers are with the slab held still, so by the reduced mass the stretch of a bond to one of its atoms is too low, by up to about half where that atom is much the lighter.", "search": "The learned potential PET-MAD relaxed 32 starts, which were made by docking it at random sites. Another learned potential relaxed 48 more starts. DFT relaxed 3 of the proposed structures.", "known_errors": ["Against 9 binding energies of H, O and small molecules on Ru, Rh and Ir, derived from measurements, the mean absolute error was 0.33 eV (29% of the mean size) in rev-vdW-DF2, 0.49 (43%) in r²SCAN+rVV10, 0.33 (29%) in optB88-vdW and 0.29 (25%) in RPBE. In rev-vdW-DF2, all of them were too strong. RPBE's error is mostly that of NH₃ and two alkanes, which it binds too weakly or not at all. In rev-vdW-DF2, 7 differences between them of over 0.2 eV (0.61 on average) were 25% off, and 100% had the right sign. So rev-vdW-DF2 missed our pass mark (0.2 eV and 25%, with differences under 50% off and 85% right in sign). Trends between faces are barely tested. No measured case had a halogen, a precursor or a large ligand, or was on Mo or a compound.", "A random 75 early fragments were searched again, about three times as hard and from another seed. In rev-vdW-DF2 that found a state over 0.1 eV lower (3% of a mean formation energy) in 6 of them, by at most 0.8 eV. The larger ones among them had had about 50 to 65 starts on PET-MAD, where later ones have 112."], "formation_energy_eV": {"reaction": "Rh(solid) → Rh*", "rev-vdW-DF2": 1.55, "r²SCAN+rVV10": 1.62, "optB88-vdW": 1.47, "RPBE": 1.36, "range": "0.26 eV, 17% of their mean size (0.15 eV without RPBE)", "signs": "agree"}, "in_rev-vdW-DF2": {"bonded": "Rh to 3 Rh", "bonds_to_the_slab_Å": {"Rh1–Rh(s)": [2.46, 2.46, 2.46]}, "bader_charge_e": 0.01, "work_function_eV": {"clean": 5.43, "with_it": 5.03}, "d_band_centre_of_the_bonded_atoms_when_clean_eV": -1.77, "largest_move_of_a_slab_atom_Å": 0.11, "wavenumbers_cm-1": "89 92 185", "poses_and_their_eV_above_it_on_the_structures_mesh": [["Rh to 3 Rh", 0.0], ["Rh to 3 Rh", 0.03]], "structure_Å": "Rh1 0.00 0.00 1.87; Rh(s) -1.44 -0.80 0.04; Rh(s) 1.42 -0.82 0.03; Rh(s) -0.02 1.65 0.04"}, "run_times": ["a search for a fragment's poses with the learned potential PET-MAD (65 atoms): 33 s on 16 vCPUs (AMD EPYC).", "relaxations with a learned potential, and not DFT (65 atoms): 4 s on one shared H100.", "rev-vdW-DF2 relaxation of a slab, 4 runs (64 to 65 atoms): 27 to 86 s each on 16 vCPUs (AMD EPYC).", "rev-vdW-DF2 single point on a slab, with a search for lower electronic states, 3 runs (64 to 65 atoms): 21 to 259 s each on 16 vCPUs (AMD EPYC).", "r²SCAN+rVV10 single point on a slab, with a search for lower electronic states, 2 runs (64 to 65 atoms): 92 to 103 s each on 16 vCPUs (AMD EPYC).", "optB88-vdW single point on a slab, with a search for lower electronic states, 2 runs (64 to 65 atoms): 42 to 43 s each on 16 vCPUs (AMD EPYC).", "RPBE single point on a slab, with a search for lower electronic states, 2 runs (64 to 65 atoms): 26 to 32 s each on 16 vCPUs (AMD EPYC).", "rev-vdW-DF2 force constants of an adsorbate by finite differences in the DFT code (65 atoms): 66 s on 16 vCPUs (AMD EPYC)."]}